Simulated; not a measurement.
{"formula": "MgTiPd2Cu2Al2", "space_group": "P-4m2", "property": "relaxed structure and formation energy", "method": {"name": "r²SCAN", "program": "dft", "known_error": "On alloys and other crystals with few anions or none in our tests, it missed measured formation enthalpies by 0.05 eV per atom and volumes by 1.5% on average. Its competing phases and elements may have used any of our builds. Put on one zero, their energies agreed within 0.13 meV per atom in nine of ten, but about one magnetic run in fifty ended in another state."}, "notes": ["A learned potential took the relaxation's first steps, and DFT finished it. No distortion of lower symmetry was looked for, except any that an order of spins or orbitals brings, so the crystal may be unstable against one.", "The hull is built from a list of measured and predicted phases of these elements, in the same method. Most of those were relaxed by a learned potential and then loosely by DFT, which in a few left the potential's cell as it was.", "In our tests the cohesive energies of 22 transition metals missed by 0.4 eV per atom on average, and a compound carries its elements' errors in proportion.", "The states at the Fermi level are averaged over about 0.1 eV.", "A label such as Al1 counts that element's sites, in the structure's order.", "Our list of phases has no other structure of this formula, so none was compared."], "values": {"formation_energy_eV_per_atom": -0.531, "energy_above_hull_meV_per_atom": 56, "cohesive_energy_eV_per_atom": 4.23, "band_gap_eV": 0.0, "states_at_fermi_level_per_eV_per_atom": 0.39, "unenhanced_sommerfeld_coefficient_mJ_per_K2_per_mol_of_atoms": 0.92, "density_g_per_cm3": 6.72, "volume_Å3_per_atom": 14.39, "magnetic_order": "none", "dimensions_of_bonding": 3, "is_polar": false, "nearest_neighbours_Å": {"Pd–Al": 2.6, "Ti–Pd": 2.6, "Cu–Al": 2.64, "Ti–Cu": 2.64, "Mg–Cu": 2.67}, "neighbours": {"Mg": "4 Cu at 2.67 Å, 4 Pd at 2.71 Å and 6 Al (2 at 3.01 and 4 at 3.09 Å)", "Ti": "4 Pd at 2.60 Å, 4 Cu at 2.64 Å and 6 Al (2 at 3.01 and 4 at 3.09 Å)", "Pd": "2 Ti at 2.60 Å, 4 Al (2 at 2.60 and 2 at 2.71 Å), 2 Mg at 2.71 Å and 6 Cu (1 at 2.89, 4 at 3.09 and 1 at 3.14 Å)", "Cu": "2 Ti at 2.64 Å, 4 Al (2 at 2.64 and 2 at 2.67 Å), 2 Mg at 2.67 Å and 6 Pd (1 at 2.89, 4 at 3.09 and 1 at 3.14 Å)", "Al1": "4 Cu at 2.67 Å, 4 Pd at 2.71 Å, 2 Ti at 3.01 Å and 4 Mg at 3.09 Å", "Al2": "4 Pd at 2.60 Å, 4 Cu at 2.64 Å, 2 Mg at 3.01 Å and 4 Ti at 3.09 Å"}, "lowest_mixture_of_other_formulas": [{"formula": "Cu2TiAl", "space_group": "Fm-3m", "share_of_atoms": 0.5, "formation_energy_eV_per_atom": -0.337, "structure_is_from": "the Materials Project"}, {"formula": "MgPd2Al", "space_group": "P4/mmm", "share_of_atoms": 0.5, "formation_energy_eV_per_atom": -0.838, "structure_is_from": "Alexandria"}], "energy_above_that_mixture_meV_per_atom": 56}, "structure": {"cell": {"a": 4.37, "c": 6.029}, "sites": [["Mg", "1a", 0, 0, 0], ["Ti", "1c", 0.5, 0.5, 0.5], ["Pd", "2g", 0, 0.5, 0.2654], ["Cu", "2g", 0, 0.5, 0.7444], ["Al", "1b", 0.5, 0.5, 0], ["Al", "1d", 0, 0, 0.5]], "relaxed_in": "r²SCAN", "before_relaxation": {"source": "a calculated one from the Open Quantum Materials Database", "space_group": "P-4m2", "cell": {"a": 4.386, "c": 6.068}, "sites": [["Mg", "1a", 0, 0, 0], ["Ti", "1c", 0.5, 0.5, 0.5], ["Pd", "2g", 0, 0.5, 0.2646], ["Cu", "2g", 0, 0.5, 0.7465], ["Al", "1b", 0.5, 0.5, 0], ["Al", "1d", 0, 0, 0.5]]}}, "notes_on_the_results": {"notes": ["The formation energy is relative to hcp Mg, ω-Ti (lower in r²SCAN than its usual form), fcc Pd (ferromagnetic in r²SCAN, unlike the real metal; the moments lower that metal by about 10 meV per Pd atom), fcc Cu and fcc Al.", "No lower state came from starting with parallel or opposed spins."]}, "run_times": {"relaxation_and_ground_state": ["The learned potential PET-MAD, first guess at the structure, which DFT may not use (8 atoms): 14 s on 4 vCPUs (AMD EPYC).", "r²SCAN single point, 10 runs: from 6 s (8 atoms, 256 k-points, light settings) to 51 s (16 atoms, 128 k-points, spin-polarised, light settings) on 4 vCPUs (AMD EPYC), summing to 3.7 min.", "r²SCAN relaxation (8 atoms, 360 k-points, 5 steps): 16 s on 4 vCPUs (AMD EPYC).", "r²SCAN single point with band energies (8 atoms, 392 k-points, bands at 193 k-points): 22 s on 4 vCPUs (AMD EPYC).", "Together these used 18 vCPU-minutes."]}}